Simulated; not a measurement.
{"material": "Pnma TiSi(001) on Fm-3m Ir(111)", "family": "joints between two conductors", "design": {"substrate": "Ir", "film": "TiSi", "fit": 1}, "method": "One abrupt interface between two stoichiometric slabs in vacuum, at 0 K, with the film strained to the substrate. Indices are on the axes of each space group's standard setting. Each crystal was relaxed beforehand in r²SCAN+rVV10 in VASP. The learned potential PET-MAD ranked its faces and endings, and with D3 chose the arrangement, and but for magnetic metals and some other magnets set the film's thinning and inner displacements and each slab's far face, which DFT holds as they are. r²SCAN+rVV10 in our DFT code (PAW, 480 eV, dipole correction) relaxed up to 6 Å on each side of the interface, and the same atoms of each slab alone, for up to three pairs of endings. The values are those of the pair with the highest work of separation less the cost of its two cuts, which is the potential's less what the bare slabs gain in DFT.", "check_against_measurements": {"summary": "The works were compared with published values for 30 pairs. The 6 pairs of solid elements, whose values rest on estimated surface energies, were 0.27 J/m² off (root mean square), but the 24 of a metal on a carbide, nitride or boride, mostly measured as liquid drops and then raised by 28% (the median by which the solid metals' calculated surface energies exceed their liquids' measured surface tensions), were 1.3 J/m² too high on average, and their differences hardly beat predicting none (1.15 against 1.26 J/m²). The work functions of 41 faces, nearly all of elements, were 0.31 eV off, and 0.11 eV too low on average. Works between other compounds, and the distance, are unchecked. About a fifth of the library was added after this comparison: most of its magnets, ordered alloys and semimetals, every crystal of over 24 atoms, and those with Pr, Nd or a noble gas.", "properties": {"work of separation": {"bar": "missed, with an error in a change of 1.18 J/m², against a bar of 0.45 and 1.44 for predicting no change", "least_change_taken_as_resolved": "1.45 J/m²"}, "contact potential": {"bar": "missed, with an error in a change of 0.41 eV, against a bar of 0.30 and 0.82 for predicting no change", "least_change_taken_as_resolved": "0.45 eV"}}}, "warnings": ["Nothing tests how far the two crystals would react in time, or whether this interface could be grown. Other faces, endings or oxygen contents can give very different values."], "substrate": {"formula": "Ir", "space_group": "Fm-3m", "lattice_lengths_A": [3.833, 3.833, 3.833], "face": "(111)", "cells_in_the_ending": 1, "outer_planes_before_relaxing": "Ir, Ir at 2.2 Å", "bare_work_function_eV": 5.62}, "film": {"formula": "TiSi", "space_group": "Pnma", "lattice_lengths_A": [6.5, 3.627, 4.988], "face": "(001)", "cells_in_the_ending": 1, "outer_planes_before_relaxing": "TiSi, TiSi at 1.2 Å, TiSi at 2.5 Å", "on_the_relaxed_bare_face": "each element's outermost atom lies at a depth of 0.0 Å for Si and 0.1 Å for Ti", "note": "The lattice lengths are the unstrained crystal's, and the bare levels the strained film's.", "bare_work_function_eV": 3.94}, "fit": "2 cells of TiSi(001) on 7 of Ir(111), with [010] along [2-31], in 44.5 Å² and 82 atoms; the film is strained by −1.1% and −4.5% in the plane and +1.2% along its normal", "values": {"work_of_separation_J_per_m2": 4.57, "shortest_distance_across_A": 2.3, "contact_potential_eV": -1.68}, "standard_errors": {}, "definitions": {"work_of_separation_J_per_m2": "The energy to part the interface into two relaxed slabs, with the film still strained.", "shortest_distance_across_A": "The shortest distance between an atom of the substrate and one of the film.", "contact_potential_eV": "The film's work function less the substrate's, on the bare faces that join."}, "search": ["the learned potential PET-MAD, with D3's dispersion, relaxed 32 placings, and has a work of separation of 4.84 J/m² for this one", "TiSi ends, before relaxing and in one cell of its face, in TiSi, TiSi at 1.2 Å, TiSi at 2.5 Å"], "other_endings": [], "bonding": "shortest distance across 2.30 Å (Si–Ir, the film's atom first); contacts within 1.17 times their covalent radii and 0.7 Å of both atoms' shortest: Si–Ir 15.7 per nm² at 2.30–2.53 Å, Ti–Ir 22.5 per nm² at 2.41–3.13 Å", "structure": {"cell_A": [[-1.355, 7.041, 0.0], [-5.42, -4.694, 0.0], [0.0, 0.0, 38.4]], "symbols": "Ir Ir Ir Ir Ir Ir Ir Ir Ir Ir Ir Ir Ir Ir Ir Ir Ir Ir Ir Ir Ir Ir Ir Ir Ir Ir Ir Ir Ir Ir Ir Ir Ir Ir Ir Ir Ir Ir Ir Ir Ir Ir Ti Si Si Ti Ti Si Si Ti Ti Si Si Ti Ti Si Si Ti Ti Si Si Ti Ti Si Si Ti Ti Si Si Ti Ti Si Si Ti Ti Si Si Ti Ti Si Si Ti", "substrate_atoms": 42, "positions_from_the_learned_potential_A": [[-2.71, -1.57, 7.11], [-4.06, -0.78, 9.28], [-4.07, -2.35, 11.48], [-2.71, -1.57, 13.71], [-4.04, -0.8, 15.96], [-4.35, -2.33, 19.17], [-4.06, 0.78, 7.11], [-5.42, 1.56, 9.28], [-5.42, 0.0, 11.48], [-4.06, 0.77, 13.7], [-5.39, 1.57, 15.87], [-5.45, 0.01, 18.15], [-1.35, 0.78, 7.11], [-2.71, 1.56, 9.28], [-2.71, 0.0, 11.48], [-1.36, 0.79, 13.72], [-2.73, 1.56, 15.94], [-2.82, -0.03, 18.35], [-2.71, 3.13, 7.11], [-4.06, 3.91, 9.28], [-4.07, 2.35, 11.48], [-2.7, 3.13, 13.73], [-4.07, 3.93, 15.9], [-4.22, 2.49, 18.14], [-5.42, 3.13, 7.11], [-5.42, -3.13, 9.28], [0.0, 0.0, 11.48], [-5.41, 3.13, 13.69], [-5.4, -3.11, 15.91], [-5.4, -4.67, 18.03], [-5.42, -1.57, 7.11], [-1.35, 3.91, 9.28], [-1.36, 2.35, 11.48], [-5.4, -1.57, 13.69], [-1.3, 3.9, 15.88], [-1.41, 2.31, 18.1], [-1.35, 5.48, 7.11], [-1.35, -0.78, 9.28], [-2.71, 4.69, 11.48], [-1.35, 5.48, 13.71], [-1.37, -0.77, 15.91], [-2.7, 4.72, 18.02], [-4.6, 3.3, 31.19], [-5.9, 1.23, 31.29], [-2.74, 1.84, 30.32], [-1.36, 3.93, 30.06], [-5.04, 1.39, 28.8], [-3.65, 3.49, 28.76], [-6.03, -0.62, 27.64], [-1.99, 1.98, 27.59], [-4.43, 3.34, 26.31], [-5.81, 1.24, 26.23], [-2.76, 1.83, 25.15], [-1.39, 3.92, 25.1], [-5.03, 1.39, 23.81], [-3.66, 3.48, 23.73], [-6.04, -0.59, 22.68], [-2.03, 1.98, 22.5], [-4.45, 3.29, 21.3], [-5.83, 1.26, 21.11], [-2.95, 1.81, 19.96], [-1.4, 3.83, 20.17], [-3.92, -0.22, 31.19], [-5.22, -2.29, 31.29], [-2.06, -1.68, 30.32], [-0.68, 0.4, 30.06], [-4.36, -2.13, 28.8], [-2.97, -0.03, 28.76], [-5.35, -4.14, 27.64], [-2.67, 5.5, 27.59], [-3.75, -0.18, 26.31], [-5.13, -2.28, 26.23], [-2.08, -1.69, 25.15], [-0.71, 0.4, 25.1], [-4.36, -2.13, 23.82], [-2.98, -0.04, 23.71], [-5.35, -4.18, 22.7], [-2.71, 5.49, 22.5], [-3.8, -0.18, 21.23], [-5.12, -2.28, 21.38], [-2.2, -1.72, 20.05], [-0.82, 0.52, 20.24]], "relaxed_positions_A": [[-2.71, -1.57, 7.11], [-4.06, -0.78, 9.28], [-4.07, -2.35, 11.48], [-2.71, -1.56, 13.7], [-4.05, -0.8, 15.94], [-4.35, -2.34, 19.25], [-4.06, 0.78, 7.11], [-5.42, 1.56, 9.28], [-5.42, 0.0, 11.48], [-4.05, 0.78, 13.7], [-5.39, 1.56, 15.86], [-5.45, -0.0, 18.11], [-1.35, 0.78, 7.11], [-2.71, 1.56, 9.28], [-2.71, 0.0, 11.48], [-1.35, 0.79, 13.7], [-2.72, 1.56, 15.92], [-2.82, -0.01, 18.35], [-2.71, 3.13, 7.11], [-4.06, 3.91, 9.28], [-4.07, 2.35, 11.48], [-2.7, 3.13, 13.71], [-4.07, 3.92, 15.9], [-4.2, 2.46, 18.13], [-5.42, 3.13, 7.11], [-5.42, -3.13, 9.28], [0.0, 0.0, 11.48], [-5.41, 3.14, 13.68], [-5.4, -3.12, 15.89], [-5.4, -4.67, 18.05], [-5.42, -1.57, 7.11], [-1.35, 3.91, 9.28], [-1.36, 2.35, 11.48], [-5.4, -1.57, 13.69], [-1.31, 3.9, 15.88], [-1.4, 2.31, 18.1], [-1.35, 5.48, 7.11], [-1.35, -0.78, 9.28], [-2.71, 4.69, 11.48], [-1.35, 5.48, 13.7], [-1.36, -0.78, 15.9], [-2.73, 4.73, 18.04], [-4.6, 3.29, 31.3], [-5.91, 1.22, 31.4], [-2.74, 1.83, 30.43], [-1.37, 3.92, 30.17], [-5.05, 1.38, 28.91], [-3.65, 3.48, 28.87], [-6.04, -0.63, 27.75], [-2.0, 1.97, 27.7], [-4.44, 3.33, 26.42], [-5.82, 1.23, 26.34], [-2.77, 1.82, 25.26], [-1.38, 3.91, 25.18], [-5.07, 1.37, 23.91], [-3.66, 3.47, 23.81], [-6.06, -0.61, 22.73], [-2.03, 1.96, 22.56], [-4.44, 3.27, 21.37], [-5.83, 1.25, 21.21], [-2.93, 1.81, 19.99], [-1.34, 3.85, 20.16], [-3.93, -0.23, 31.3], [-5.23, -2.3, 31.4], [-2.06, -1.69, 30.43], [-0.69, 0.4, 30.17], [-4.37, -2.14, 28.91], [-2.98, -0.04, 28.87], [-5.36, -4.15, 27.75], [-2.68, 5.49, 27.7], [-3.76, -0.19, 26.42], [-5.14, -2.29, 26.34], [-2.09, -1.7, 25.26], [-0.71, 0.39, 25.19], [-4.38, -2.14, 23.91], [-2.99, -0.04, 23.8], [-5.36, -4.19, 22.76], [-2.73, 5.48, 22.57], [-3.78, -0.17, 21.32], [-5.11, -2.29, 21.43], [-2.2, -1.72, 20.1], [-0.81, 0.5, 20.26]], "largest_force_eV_per_A": 0.041}, "run_times": ["structure search with the learned potential PET-MAD and D3 (82 atoms): 153 s on 16 vCPUs (AMD EPYC).", "r²SCAN+rVV10 relaxation of a slab in our DFT code, 3 runs (40 to 82 atoms): 66 to 339 s each on 16 vCPUs (AMD EPYC, Intel Xeon).", "r²SCAN+rVV10 single point of a slab in our DFT code, 3 runs (40 to 82 atoms): 42 to 216 s each on 16 vCPUs (AMD EPYC, Intel Xeon)."]}